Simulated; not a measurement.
{"formula": "C7H5Cl2FN2O3", "space_group": "P-1", "property": "orbital make-up of the electronic states", "method": {"name": "r²SCAN+rVV10, with Löwdin's projections of the states", "program": "our DFT code", "known_error": "In our tests on 61 crystals, our DFT code and VASP agreed within 0.05 eV on a centre and 1 point on a share nine times in ten, but another choice of orbitals often changes a share by 10 to 60% of itself, and typically moves a centre by 0.1 eV, or by 0.3 for an early metal's d and 0.7 for a metal's p."}, "notes": ["Our DFT code projects the states on free atoms' orbitals, made orthogonal by Löwdin's method, and our own script averages over energy, so counts and shares are approximate.", "A shell's centre is the mean energy of the middle 80% of its filled states, over all its element's atoms, and its marks are the means around their 10% and 90% points. Its count includes its share of the bonds, so a formally empty shell has one too.", "Energies are from the valence-band top, and states are counted down to −12 eV. A shell may have gaps between its marks, so its centre is a mean and needn't be a level. Weight in a distant band can pull a mark far out, and the centre too.", "The shares of the highest filled and the lowest empty state are means over any states that are degenerate with them. Those within 0.3 eV can differ, since a flatter band nearby can outweigh that state.", "The rest of the states lies in shells that aren't named, such as most elements' outer s, or in no orbital, as between the atoms.", "The remaining notes are on the crystal's structure and ground state.", "In a crystal of molecules, the gap in r²SCAN+rVV10 was typically 35 to 45% narrower than by G₀W₀ in our tests."], "caution": "Some of these results are doubtful; see the notes after them.", "structure": {"cell": {"a": 6.928, "b": 7.521, "c": 8.856, "alpha": 87.72, "beta": 80.5, "gamma": 72.69}, "sites": [["C", "2i", 0.0615, 0.2612, 0.3807], ["C", "2i", 0.1653, 0.4236, 0.1638], ["C", "2i", 0.1769, 0.5909, 0.0957], ["C", "2i", 0.2607, 0.1438, 0.4254], ["C", "2i", 0.2692, 0.592, 0.9424], ["C", "2i", 0.3207, 0.2631, 0.9459], ["C", "2i", 0.3412, 0.4184, 0.8651], ["H", "2i", 0.0079, 0.1798, 0.3066], ["H", "2i", 0.0513, 0.6998, 0.5155], ["H", "2i", 0.2526, 0.8653, 0.9359], ["H", "2i", 0.3924, 0.7399, 0.7769], ["H", "2i", 0.3745, 0.9287, 0.5387], ["O", "2i", 0.0772, 0.4305, 0.3116], ["O", "2i", 0.2402, -0.0014, 0.5053], ["O", "2i", 0.4223, 0.1829, 0.3928], ["N", "2i", 0.2363, 0.2612, 0.0898], ["N", "2i", 0.284, 0.75, 0.8707], ["Cl", "2i", 0.0788, 0.7982, 0.1966], ["Cl", "2i", 0.4461, 0.4064, 0.6745], ["F", "2i", 0.3924, 0.0975, 0.8743]], "relaxed_in": "r²SCAN+rVV10", "starting_structure": "a measured one from the Crystallography Open Database"}, "values": {"filled_shells": {"C 2p": {"electrons_per_atom": 2.3, "centre_eV": -6.14, "lower_mark_eV": -10.3, "upper_mark_eV": -1.2}, "H 1s": {"electrons_per_atom": 0.5, "centre_eV": -7.06, "lower_mark_eV": -10.5, "upper_mark_eV": -3.5}, "O 2p": {"electrons_per_atom": 4.5, "centre_eV": -4.93, "lower_mark_eV": -9.4, "upper_mark_eV": -2.1}, "N 2p": {"electrons_per_atom": 3.9, "centre_eV": -4.87, "lower_mark_eV": -10.0, "upper_mark_eV": -0.8}, "Cl 3p": {"electrons_per_atom": 5.0, "centre_eV": -3.51, "lower_mark_eV": -6.9, "upper_mark_eV": -1.5}, "F 2p": {"electrons_per_atom": 5.2, "centre_eV": -6.22, "lower_mark_eV": -9.6, "upper_mark_eV": -3.9}}, "shares_within_0.3_eV_of_the_valence_band_top_percent": {"C 2p": 47, "N 2p": 21, "Cl 3p": 19, "O 2p": 9, "F 2p": 2, "the rest": 2}, "shares_within_0.3_eV_of_the_conduction_band_bottom_percent": {"C 2p": 56, "O 2p": 22, "H 1s": 7, "N 2p": 3, "Cl 3p": 2, "F 2p": 1, "the rest": 9}, "shares_of_the_highest_filled_state_percent": {"C 2p": 54, "Cl 3p": 19, "O 2p": 12, "N 2p": 8, "F 2p": 4, "H 1s": 1, "the rest": 1}, "shares_of_the_lowest_empty_state_percent": {"C 2p": 52, "O 2p": 23, "H 1s": 9, "Cl 3p": 3, "N 2p": 1, "the rest": 11}}, "ground_state": {"method": "r²SCAN+rVV10", "program": "our DFT code", "energy_above_hull_meV_per_atom": 223, "magnetic_order": "none"}, "notes_on_the_results": {"notes": ["What a shell has below the lowest energy that is counted, as in the 2s bands of N, O and F, is left out, so its count can be short. That limit may run through a band here, so the marks and centres of C 2p, H 1s and N 2p may depend on it."]}, "run_times": {"this_property": ["Our DFT code, r²SCAN+rVV10 single point with density of states (40 atoms, 48 k-points, 504-point k-mesh for the density of states): 1.8 min on 16 vCPUs (AMD EPYC)."]}}